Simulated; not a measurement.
{"formula": "MgZn7Se8", "space_group": "F-43m", "property": "point defect", "of": {"defect": "interstitial Se"}, "method": {"name": "HSE06 supercell at one k-point, with the atoms relaxed from where r²SCAN left them after a search in PBEsol, and corrected for its size, with r²SCAN's changes of energy in a larger supercell of 128 atoms", "program": "VASP 6.6.1, with our DFT code for the band gap and the permittivities, and pydefect 0.10.1 for the correction", "known_error": "This sort of defect wasn't checked systematically, but donors' levels deeper than 0.1 eV were 0.3 eV from measured ones on average, and anion vacancies' 0.5 eV; those tests had no larger supercell and no relaxation in the hybrid."}, "notes": ["Each charge's spin was chosen in PBEsol, at a k-point that splits degenerate levels, so a higher one may be the true one. Only its likeliest places were calculated, so a lower one may have been missed. Only the nearest neighbours are listed, so longer bonds may be left out.", "The remaining notes are on the crystal's structure and ground state.", "The gap in r²SCAN is typically 20 to 30% too narrow, by our tests."], "caution": "Some of these results are doubtful; see the notes after them.", "values": {"host_band_gap_eV": 2.49, "stable_charges": [2, 0], "further_charges_may_be_stable": true, "transition_levels": [{"charges": "+2/0", "above_valence_band_eV": 0.31, "below_conduction_band_eV": 2.18}]}, "structure": {"cell": {"a": 11.402}, "sites": [["Mg", "4a", 0, 0, 0], ["Zn", "4b", 0.5, 0.5, 0.5], ["Zn", "24g", 0, 0.25, 0.25], ["Se", "16e", 0.128, 0.128, 0.128], ["Se", "16e", 0.6251, 0.6251, 0.6251]], "relaxed_in": "r²SCAN", "starting_structure": "an ordered model of a disordered alloy, made by putting other elements into a structure from the Materials Project or the Crystallography Open Database and relaxing it with the learned potential PET-OMat"}, "ground_state": {"method": "r²SCAN", "program": "our DFT code", "energy_above_hull_meV_per_atom": 9, "magnetic_order": "none"}, "notes_on_the_results": {"notes": ["Charges from +2 to −2 were calculated, in a supercell of 64 atoms whose images lie 11.4 Å apart. There, at one mean-value k-point, away from Γ, VASP relaxed 37 defect structures with PBEsol, and then, with r²SCAN, the best at each charge that the defect held. A relaxation stops, often at its first step in the second functional, once it is predicted to gain under 4 meV more in the first or 8 meV in the second, and that gain is counted. One that runs out of steps may have up to 50 meV left. The size correction (after Kumagai and Oba) uses a static permittivity of 9.1.", "VASP then relaxed the perfect cell and five of the defect's structures in HSE06, on the same lattice. The perfect cell's atoms hardly moved. The valence-band top is the perfect cell's highest level, moved by r²SCAN's step from its k-point to the true top, and the gap of 2.5 eV is HSE06's by our DFT code.", "With r²SCAN, VASP also relaxed the states that are stable or nearly so in a larger supercell, of 128 atoms whose images lie 16.1 Å apart, and corrected them likewise. That changed their energies by −0.01 eV at +2, +0.20 eV at +1 and +0.12 eV at 0. HSE06 wasn't run in that cell, and its energies at those charges are given the same changes. A still larger cell might move a level by up to as much again, either way.", "As the Fermi level rises through the gap, the defect's charge goes from +2 to 0. (+2/0) lies 0.31 eV above the valence-band top and 2.18 eV below the conduction-band bottom. It takes more than one electron at once, but there the charge +1 lies 0.02 eV higher, so near that a negative U isn't shown. No negative state was found to be stable in the gap (though the crossing (0/−2) lies only 0.37 eV inside the conduction band).", "Counting from the valence-band top, the study from r²SCAN's energies, in the same gap, has (+2/+1) at 0.27 eV; (+1/0) at 0.35 eV.", "At a charge of 0, it has 1 Se at 2.38 Å, 2 Zn at 2.39 to 2.59 Å and 1 Mg at 2.63 Å, and one Se atom has moved 1.3 Å away from it. At a charge of +2, it has 2 Se at 2.39 Å and 1 Zn at 2.43 Å, and one Zn atom has moved 1.3 Å away from it.", "At a charge of −2 it can rearrange, but the best such structure that was found misses being stable by 0.75 eV where it comes nearest: it has 3 Zn at 2.38 Å and 1 Mg at 2.48 Å.", "The defect's own relaxation in HSE06 gained 0.04 eV at +2, 0.04 eV at +1, 0.04 eV at 0, 0.10 eV at −1 and 0.05 eV at −2.", "The following capture's numbers are only for information, and aren't settled, since one of its two states isn't counted as stable. At a charge of +2 the defect can capture an electron from the conduction-band bottom, which frees 2.17 eV. The atoms then rearrange, by 19.7 amu^½ Å in mass-weighted distance, and give 1.20 eV to phonons, so the emission peaks at 0.97 eV. Of that relaxation, 0.09 eV is the correction for the cell's size, mostly for the ions' polarisation beyond it. The motion and its forces are only those within the cell. An atom moves by 1.5 Å or more, so that distance is too long if a like site lies nearer. By the forces that set off that motion, the phonons' mean energy is 17 meV, and so the Huang–Rhys factor is 72. That makes the band 0.33 eV wide at half its height in the cold, and 0.60 eV at 300 K. The two states' parabolas cross 0.20 eV up, which is the classical barrier to capture without light. Any error in HSE06's gap passes into these energies. This capture is at the level (+2/+1), 0.32 eV above the valence-band top and 2.17 eV below the conduction-band bottom. That isn't among the levels above, since the state at a charge of +1 misses being stable by 0.02 eV where it comes nearest. In that state, with one unpaired electron and 65% of the atoms' spin on two Se, it has 1 Se at 2.31 Å, 2 Zn at 2.46 to 2.72 Å and 1 Mg at 2.70 Å, and one Se atom has moved 1.2 Å away from it.", "HSE06 often makes so wide a gap too narrow, by a few tenths of an eV or, in the widest, by over 2 eV, so levels may lie further from one edge or both than is given, and one just inside the true gap may be missed."]}, "run_times": {"this_property": ["Our DFT code, r²SCAN single point (16 atoms, 3×3×3 k-mesh): 11 s on 4 vCPUs (AMD EPYC).", "Our DFT code, HSE06 single point with band energies (16 atoms, 3×3×3 k-mesh, bands at 1 k-point): 47 s on 16 vCPUs (AMD EPYC).", "Our DFT code, r²SCAN single point with band energies (16 atoms, 4×4×4 k-mesh, bands at 4 k-points): 15 s on 4 vCPUs (AMD EPYC).", "Our DFT code, r²SCAN DFPT Γ-point phonons, permittivity and Born charges with their ground state (16 atoms, 4×4×4 k-mesh, further k-points of its own for the field's response): 81 s on 16 vCPUs (AMD EPYC).", "pydefect, finite-size charge corrections, 37 runs: 2 to 3 s each on 4 vCPUs (AMD EPYC), summing to 89 s.", "Its runs, timed or not, include those on the perfect crystal, and the semilocal search for the defect's structures."]}}